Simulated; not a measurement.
{"formula": "Hf3Fe2Ga4", "space_group": "C2/m", "property": "magnetic ground state among collinear orders", "method": {"name": "r²SCAN", "program": "dft", "known_error": "On metals of V to Ni other than oxides and halides in our tests, it told rightly whether a magnet has a net moment or is an antiferromagnet in 82 of 96, made strong magnets' net moments 14% too large on average, and gave moments to 13 of 22 that have no magnetic order. Its competing phases and elements may have used any of our builds. Put on one zero, their energies agreed within 0.13 meV per atom in nine of ten, but about one magnetic run in fifty ended in another state."}, "notes": ["The moments are spins alone, and a site's is that within a sphere whose radius is about 0.4 of its atom's shortest bond.", "The values with spin–orbit coupling rest on a further run, with no atom moved and the spins started along c. All the others leave it out.", "r²SCAN puts the magnetic metals Cr, Fe and Co too low in energy beside many of their compounds, so one that has been made can seem unstable, most of all where that element is among its competing phases.", "Plain r²SCAN's moments in the antiferromagnetic metals that we tested were about right where the measured ones are large, but 1 to 2 μB too high where those are about 2 μB or less. Plain r²SCAN also gives moments, small or large, to many metals that have no magnetic order."], "caution": "Some of these results are doubtful; see the notes after them.", "structure": {"cell": {"a": 9.829, "b": 4.229, "c": 7.981, "beta": 116.85}, "sites": [["Hf", "2a", 0, 0, 0], ["Hf", "4i", 0.3424, 0, 0.3247], ["Fe", "4i", 0.3495, 0, 0.6802], ["Ga", "4i", 0.0709, 0, 0.3961], ["Ga", "4i", 0.2921, 0, 0.9458]], "relaxed_in": "r²SCAN", "starting_structure": "a calculated one from the Alexandria database"}, "values": {"magnetic_order": "antiferromagnetic", "kind_of_order_is_decided_in_this_method": true, "net_moment_μB_per_formula_unit": 0.0, "site_moments_μB": {"Fe": [2.51, -2.51]}, "with_spin_orbit": {"sizes_of_spin_moments_μB": {"Fe": 2.5}}, "without_it_on_the_same_k_points": {"sizes_of_spin_moments_μB": {"Fe": 2.5}}, "list_of_orders": [{"order": "the ground state's order (spins opposed in half of the Fe–Fe pairs at 3.36 Å, all at 4.67 Å, none at 4.93 Å and all at 6.08 Å)", "energy_meV_per_magnetic_atom": -30}, {"order": "spins opposed in half of the Fe–Fe pairs at 3.36 Å, all at 4.67 Å, all at 4.93 Å and all at 6.08 Å", "energy_meV_per_magnetic_atom": -29}, {"order": "spins opposed in half of the Fe–Fe pairs at 3.36 Å, all at 4.67 Å, all at 4.93 Å and none at 6.08 Å", "energy_meV_per_magnetic_atom": -0.5}, {"order": "parallel spins", "energy_meV_per_magnetic_atom": 0}, {"order": "spins opposed in all of the Fe–Fe pairs at 3.36 Å, all at 4.67 Å, all at 4.93 Å and all at 6.08 Å", "energy_meV_per_magnetic_atom": 123}]}, "ground_state": {"method": "r²SCAN", "program": "dft", "energy_above_hull_meV_per_atom": 63}, "notes_on_the_results": {"notes": ["By their coarse meshes of k-points, the list's energies can be several meV off.", "Spins are opposed in half of the Fe–Fe pairs at 3.39 Å and in all at 4.23 Å. The spins form alternating (111) layers, 3.1 Å apart.", "This is the lowest state found from 15 collinear starts. The list's distances and energies, per Fe, are from rougher runs with fewer k-points, on the structure relaxed from parallel spins. With the two compared states relaxed and with the full k-points, this state lies 35 meV per Fe below parallel spins. The list leaves out further states, from +2.7 up.", "By our own fit to the orders' energies, the couplings compete. So a non-collinear order, which this search leaves out, is likely to be lower.", "In its magnetic order, a distortion strains the crystal by up to 0.3%, which is averaged out in the structure that is given."]}}